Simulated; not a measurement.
{"material": "amorphous SiO₂/largely crystalline HfO₂ with an oxide layer of 50% C and 50% Ca", "family": "dipole layers between amorphous silica and largely crystalline hafnia", "design": {"dopant": "C", "codopant": "Ca", "share": 50}, "added_cations_1e14_per_cm2": {"C": 3.63, "Ca": 3.63}, "method": "Learned potentials made this structure. NEP89 quenched the two films, and PET-MAD relaxed them, and then, with every mass set to 25 u, melted the middle of the stack at 5000 K, held it at 3200 K for 4.5 ps, cooled it to 1400 K in 9 ps and then to 100 K, and relaxed it. r²SCAN at 500 eV (PAW, Γ point, dipole correction) then relaxed it for up to 12 steps, towards 0.12 eV/Å. Atoms tagged 0 stayed where the potentials put them, and those tagged 2 moved as one body. The undoped stacks' and crystalline oxides' values were calculated beforehand in the DFT code, with the same PAW files. A threshold shift is the vacuum step of a blank, which is the same stack with a layer of HfO₂, less this stack's. In trials with C alone, no chain of bonds joined the silica to the hafnia in 12 of 16 cells. The shift of such a cell is that of two separate faces with the oxide between them, and not of a bonded gate stack. About half of the carbon was free CO₂.", "check_against_measurements": "This method missed its check: for six elements, differences between mean shifts were 0.32 V off, where 0.25 was allowed and predicting no change gives 0.44. That supports a large change's direction, and not its size. The other quantities are unchecked. No measured shift was compared for C. No measured shift was compared for Ca.", "limits": "There is no silicon channel, gate metal or fixed charge, and the layer was put at the interface by hand. The potentials have no explicit long-range electrostatics. PET-MAD's energies favour large dipoles more than r²SCAN's do, so it probably exaggerates differences between layers. The slab's free faces can set its gap. The melt's height is fixed by an assumed volume for each oxide, which the added thickness mostly repeats.", "note": "This is one small glass. Its step scatters from glass to glass by 0.6 to 1.2 V, depending on the layer, so only the mean of many is a prediction. A state's shares are as the DFT code divides it among the atoms, and another division would give other shares.", "zero_of_the_shifts": "The blank only adds HfO₂ to HfO₂, which should shift nothing, yet its vacuum step lies 0.26 ± 0.05 V from that of the stack with no layer, for an unknown cause. So the zero of these shifts is unsure by about that much, and those from the blank were mostly more negative than the measured ones.", "threshold_shift_of_all_cells_V": {"mean": -0.777, "standard_error": 0.092, "cells": 124, "mean_from_the_stack_with_no_layer": -0.517}, "r2SCAN": {"vacuum_step_hafnia_less_silica_eV": -0.571, "slab_gap_eV": 4.237, "highest_filled_state_shares": {"Si": 0.0, "O": 0.95, "Hf": 0.05, "C": 0.0, "Ca": 0.0}, "lowest_empty_state_shares": {"Si": 0.04, "O": 0.56, "Hf": 0.17, "C": 0.03, "Ca": 0.19}, "threshold_shift_V": -1.208, "largest_force_left_eV_per_angstrom": 0.305, "dopants": {"C": {"effective_coordination_number": 2.6, "oxygen_bond_angstrom": 1.247, "share_of_its_oxygens_on_Si": 0.18, "share_of_its_oxygens_on_Hf": 0.45}, "Ca": {"effective_coordination_number": 5.12, "oxygen_bond_angstrom": 2.334, "share_of_its_oxygens_on_Si": 0.35, "share_of_its_oxygens_on_Hf": 0.55}}, "Si_O_Si_bridges": 44, "oxygens_on_one_Si": 8, "O_O_bonds": 0}, "structure_from_the_learned_potentials": {"cell_angstrom": [10.5, 10.5, 30.0], "elements": "Si O O Si O O O O O O O O O O Si O O O O Si O Si O Si O O O Si O O Si O Si Si O O O O O Si O O Si Si Si Si Si O O O O O O Si Si O O O Si Si Si Si O O O O O O Si Si O O O O O Hf O O Hf Hf O O O Hf Hf O Hf O Hf O O Hf O O O O O O O O O O Hf Hf O Hf O Hf Hf Hf O O Hf O O O O O O O O Hf O O O O O O Hf O O Hf O Hf Hf O Hf O Hf Hf Hf O O O O C C O O Ca O O Ca O O O O O Ca C O C O Ca", "tags": "01100000110010110111111101010010011001101110101111100110110000110000011012222112121222122211122222122121112111112111221112112121122211112221212211111111111111111111", "positions_angstrom": [[5.218, 5.362, 8.258], [1.272, 6.357, 12.203], [8.419, 3.869, 9.658], [4.324, 3.213, 6.37], [1.137, 1.319, 6.185], [6.629, 0.207, 6.388], [0.399, 10.289, 8.34], [4.559, 6.758, 7.7], [0.558, 4.337, 9.792], [1.833, 2.215, 18.754], [2.836, 3.386, 5.728], [2.194, 7.564, 6.915], [0.902, 8.174, 10.18], [7.838, 1.337, 8.505], [0.998, 2.826, 9.438], [9.631, 6.252, 10.428], [4.456, 1.588, 6.498], [9.07, 9.312, 10.074], [5.159, 6.721, 12.102], [7.898, 1.247, 12.702], [5.39, 5.332, 9.863], [4.513, 9.714, 9.666], [3.993, 0.064, 10.935], [5.855, 3.337, 13.635], [0.028, 6.51, 5.767], [8.086, 10.164, 12.45], [10.154, 7.907, 7.92], [0.225, 7.157, 11.275], [5.563, 3.87, 5.494], [4.366, 4.037, 7.792], [3.209, 4.056, 15.317], [4.326, 9.26, 6.547], [7.028, 4.199, 6.195], [9.606, 4.975, 9.41], [9.916, 8.157, 12.28], [3.38, 8.829, 8.912], [7.637, 2.713, 6.404], [5.574, 8.644, 10.259], [1.406, 3.742, 12.587], [1.472, 2.885, 6.464], [3.384, 4.962, 11.548], [7.474, 7.8, 11.7], [5.9, 8.106, 11.756], [0.607, 7.782, 6.597], [2.243, 5.167, 12.679], [0.201, 0.11, 6.718], [8.638, 8.903, 11.609], [5.81, 4.186, 12.271], [3.721, 4.618, 16.762], [8.71, 1.663, 13.988], [5.475, 9.192, 12.87], [1.792, 2.91, 8.056], [9.182, 0.542, 6.407], [4.961, 5.282, 11.414], [8.55, 2.232, 9.695], [9.522, 5.233, 7.817], [8.062, 1.87, 11.208], [2.825, 5.271, 14.187], [10.381, 8.952, 9.153], [7.81, 1.194, 6.903], [5.103, 0.162, 6.94], [3.623, 8.076, 7.486], [10.136, 1.956, 9.497], [3.66, 2.229, 12.556], [5.194, 0.178, 8.547], [0.514, 9.245, 5.883], [6.644, 5.122, 7.49], [0.252, 3.848, 5.991], [9.777, 5.136, 6.229], [2.164, 2.375, 12.084], [1.711, 9.959, 18.82], [8.309, 4.967, 5.508], [0.083, 9.824, 20.816], [5.435, 8.456, 22.682], [5.436, 5.737, 22.497], [1.938, 6.991, 24.079], [1.937, 5.738, 22.497], [5.849, 7.039, 18.46], [7.374, 3.377, 19.202], [5.433, 1.736, 24.071], [7.144, 7.1, 20.696], [3.683, 0.443, 24.435], [1.733, 7.364, 18.734], [7.184, 9.574, 22.968], [0.185, 4.328, 22.985], [1.932, 3.211, 22.689], [1.991, 0.747, 20.258], [7.182, 2.883, 24.505], [8.932, 1.736, 24.073], [8.935, 3.214, 22.692], [8.858, 3.609, 15.85], [4.465, 0.385, 12.785], [7.249, 9.789, 20.861], [7.184, 8.137, 24.501], [1.928, 0.487, 22.484], [8.939, 5.742, 22.504], [8.932, 0.489, 22.484], [1.937, 8.458, 22.681], [0.144, 4.584, 20.864], [0.183, 2.882, 24.506], [5.433, 0.485, 22.483], [3.652, 9.912, 20.83], [3.685, 4.326, 22.978], [0.177, 8.554, 19.189], [0.171, 1.844, 20.623], [5.426, 5.937, 20.32], [3.686, 8.139, 24.5], [1.976, 6.076, 20.313], [5.372, 0.501, 20.396], [0.19, 3.344, 19.267], [8.986, 4.545, 13.832], [5.516, 4.367, 18.909], [5.436, 6.99, 24.08], [8.959, 4.628, 18.886], [3.637, 4.537, 20.69], [10.489, 8.546, 16.701], [7.182, 0.441, 24.44], [3.688, 5.694, 24.452], [5.643, 9.815, 18.824], [6.007, 0.946, 16.173], [4.507, 2.016, 17.459], [3.686, 9.574, 22.964], [7.239, 4.565, 20.852], [1.783, 4.671, 18.848], [7.186, 5.694, 24.458], [0.185, 7.133, 20.702], [8.936, 8.46, 22.69], [1.835, 7.849, 15.489], [8.948, 0.67, 20.299], [5.435, 3.21, 22.686], [0.193, 5.695, 24.461], [1.932, 1.736, 24.072], [3.783, 7.053, 20.404], [3.477, 3.472, 18.813], [7.209, 8.491, 19.216], [8.835, 9.894, 18.743], [0.187, 9.576, 22.966], [0.18, 0.441, 24.441], [8.938, 6.993, 24.086], [8.961, 6.027, 20.412], [7.185, 4.328, 22.983], [9.045, 2.116, 18.652], [3.683, 2.884, 24.501], [0.19, 8.139, 24.5], [0.841, 0.279, 14.845], [5.648, 1.852, 16.964], [0.92, 8.202, 16.084], [2.778, 10.382, 13.793], [2.01, 2.204, 10.512], [3.643, 8.611, 18.794], [2.019, 3.039, 15.393], [7.069, 1.772, 20.309], [0.125, 2.863, 14.382], [8.933, 7.388, 18.852], [4.626, 3.436, 14.649], [6.64, 2.723, 17.312], [1.218, 1.237, 12.879], [3.908, 1.857, 20.086], [5.818, 5.261, 16.888], [8.355, 4.062, 14.769], [6.977, 3.991, 14.704], [1.61, 0.428, 13.921], [6.252, 1.732, 13.15], [8.304, 1.358, 16.444]]}, "structure_after_r2SCAN": {"cell_angstrom": [10.5, 10.5, 30.0], "elements": "Si O O Si O O O O O O O O O O Si O O O O Si O Si O Si O O O Si O O Si O Si Si O O O O O Si O O Si Si Si Si Si O O O O O O Si Si O O O Si Si Si Si O O O O O O Si Si O O O O O Hf O O Hf Hf O O O Hf Hf O Hf O Hf O O Hf O O O O O O O O O O Hf Hf O Hf O Hf Hf Hf O O Hf O O O O O O O O Hf O O O O O O Hf O O Hf O Hf Hf O Hf O Hf Hf Hf O O O O C C O O Ca O O Ca O O O O O Ca C O C O Ca", "tags": "01100000110010110111111101010010011001101110101111100110110000110000011012222112121222122211122222122121112111112111221112112121122211112221212211111111111111111111", "positions_angstrom": [[5.218, 5.362, 8.258], [1.146, 6.242, 12.082], [8.411, 3.851, 9.627], [4.324, 3.213, 6.37], [1.137, 1.319, 6.185], [6.629, 0.207, 6.388], [0.399, 10.289, 8.34], [4.559, 6.758, 7.7], [0.548, 4.317, 9.799], [1.394, 1.808, 18.04], [2.836, 3.386, 5.728], [2.194, 7.564, 6.915], [0.879, 8.19, 10.202], [7.838, 1.337, 8.505], [1.017, 2.808, 9.436], [9.569, 6.257, 10.356], [4.456, 1.588, 6.498], [9.003, 9.213, 9.996], [4.983, 6.657, 12.067], [7.807, 1.115, 12.549], [5.405, 5.369, 9.835], [4.51, 9.725, 9.705], [4.067, -0.003, 11.044], [5.842, 3.277, 13.428], [0.028, 6.51, 5.767], [7.801, 10.049, 12.184], [10.154, 7.907, 7.92], [0.142, 7.144, 11.226], [5.563, 3.87, 5.494], [4.366, 4.037, 7.792], [3.048, 3.869, 14.939], [4.326, 9.26, 6.547], [7.028, 4.199, 6.195], [9.596, 4.95, 9.395], [9.797, 8.117, 12.23], [3.38, 8.829, 8.912], [7.637, 2.713, 6.404], [5.556, 8.594, 10.244], [1.317, 3.546, 12.391], [1.472, 2.885, 6.464], [3.272, 4.867, 11.32], [7.375, 7.622, 11.663], [5.804, 8.01, 11.734], [0.607, 7.782, 6.597], [2.089, 5.0, 12.424], [0.201, 0.11, 6.718], [8.494, 8.771, 11.495], [5.729, 4.141, 12.096], [3.332, 4.456, 16.403], [8.618, 1.289, 13.883], [5.411, 9.02, 12.926], [1.792, 2.91, 8.056], [9.182, 0.542, 6.407], [4.841, 5.245, 11.321], [8.576, 2.226, 9.66], [9.522, 5.233, 7.817], [8.165, 1.856, 11.175], [2.689, 5.123, 13.914], [10.381, 8.952, 9.153], [7.81, 1.194, 6.903], [5.103, 0.162, 6.94], [3.623, 8.076, 7.486], [10.153, 1.951, 9.445], [3.625, 2.08, 12.593], [5.194, 0.178, 8.547], [0.514, 9.245, 5.883], [6.644, 5.122, 7.49], [0.252, 3.848, 5.991], [9.777, 5.136, 6.229], [2.166, 2.176, 12.011], [1.252, 9.549, 18.084], [8.309, 4.967, 5.508], [-0.394, 9.38, 20.068], [4.989, 8.017, 21.943], [4.99, 5.298, 21.759], [1.492, 6.552, 23.341], [1.491, 5.299, 21.759], [5.361, 6.703, 17.774], [6.929, 2.924, 18.475], [4.987, 1.297, 23.332], [6.696, 6.668, 19.961], [3.237, 0.004, 23.697], [1.287, 6.947, 18.002], [6.738, 9.135, 22.229], [-0.261, 3.89, 22.246], [1.486, 2.772, 21.95], [1.575, 0.324, 19.516], [6.735, 2.444, 23.766], [8.486, 1.297, 23.335], [8.488, 2.775, 21.954], [8.746, 3.246, 15.656], [4.472, 0.25, 13.022], [6.816, 9.353, 20.119], [6.738, 7.699, 23.763], [1.482, 0.048, 21.746], [8.492, 5.303, 21.765], [8.485, 0.05, 21.746], [1.49, 8.019, 21.942], [-0.301, 4.171, 20.151], [-0.264, 2.444, 23.768], [4.987, 0.046, 21.745], [3.223, 9.486, 20.076], [3.238, 3.887, 22.239], [-0.263, 8.12, 18.45], [-0.244, 1.412, 19.925], [4.995, 5.496, 19.595], [3.24, 7.7, 23.762], [1.522, 5.66, 19.586], [4.948, 0.082, 19.663], [-0.251, 2.925, 18.583], [9.054, 4.256, 13.688], [5.193, 3.946, 18.113], [4.989, 6.551, 23.342], [8.502, 4.199, 18.204], [3.239, 4.097, 19.927], [10.097, 8.169, 15.958], [6.735, 0.002, 23.702], [3.242, 5.256, 23.714], [5.233, 9.451, 18.047], [5.243, 0.555, 15.127], [3.976, 1.644, 16.617], [3.239, 9.135, 22.225], [6.787, 4.116, 20.124], [1.308, 4.251, 18.147], [6.74, 5.256, 23.719], [-0.265, 6.711, 19.958], [8.49, 8.022, 21.951], [1.629, 7.663, 14.954], [8.521, 0.245, 19.604], [4.989, 2.771, 21.947], [-0.253, 5.256, 23.722], [1.485, 1.297, 23.334], [3.342, 6.605, 19.678], [3.03, 3.082, 18.094], [6.762, 8.088, 18.494], [8.36, 9.523, 17.944], [-0.26, 9.137, 22.227], [-0.266, 0.002, 23.702], [8.492, 6.554, 23.347], [8.506, 5.604, 19.689], [6.738, 3.889, 22.244], [8.63, 1.677, 18.003], [3.236, 2.445, 23.763], [-0.257, 7.7, 23.761], [0.649, 0.023, 14.603], [5.091, 1.329, 16.157], [0.63, 7.926, 15.457], [2.668, 10.149, 13.711], [2.062, 2.099, 10.421], [3.216, 8.169, 18.065], [2.035, 2.677, 14.915], [6.641, 1.35, 19.634], [0.02, 2.501, 14.223], [8.476, 6.985, 18.113], [4.642, 3.531, 14.476], [6.212, 1.77, 16.702], [1.181, 1.002, 12.683], [3.505, 1.424, 19.302], [5.446, 5.128, 16.212], [8.357, 3.813, 14.603], [6.977, 3.916, 14.485], [1.502, 0.181, 13.747], [6.24, 1.72, 12.929], [8.093, 0.619, 16.079]]}, "run_times": ["melt and quench of 2 cells with the learned potential PET-MAD, 64 runs (164 atoms): 2,156 to 4,932 s each on 4 vCPUs (AMD EPYC, Intel Xeon).", "r²SCAN relaxation, 125 runs (164 atoms): 141 to 1,114 s each on 16 vCPUs (AMD EPYC, Intel Xeon).", "HSE06 single point, 4 runs (164 atoms): 451 to 696 s each on 16 vCPUs (AMD EPYC)."]}